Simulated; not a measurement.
{"formula": "CsKAl2Cl8", "space_group": "R-3", "property": "band gap", "method": {"name": "HSE06, without phonons or spin–orbit coupling, but for the values that name the coupling", "program": "dft"}, "structure": {"cell": {"a": 6.639, "c": 28.102}, "sites": [["Cs", "3a", 0, 0, 0], ["K", "3b", 0, 0, 0.5], ["Al", "6c", 0, 0, 0.2553], ["Cl", "6c", 0, 0, 0.3316], ["Cl", "18f", 0.006, 0.3903, 0.4367]], "relaxed_in": "r²SCAN+rVV10", "starting_structure": "a calculated one from the Alexandria database"}, "values": {"band_gap_eV": 7.01, "gap_type": "direct", "valence_top_at": "Γ", "conduction_bottom_at": "Γ", "least_direct_gap_eV": 7.01, "band_gap_with_spin_orbit_eV": 6.98}, "ground_state": {"method": "r²SCAN+rVV10", "program": "dft", "energy_above_hull_meV_per_atom": 7, "band_gap_eV": 6.24, "magnetic_order": "none"}, "notes_on_the_results": {"notes": ["The gap with spin–orbit coupling is HSE06's, less the 0.03 eV that the coupling takes from the gap in r²SCAN on this structure."], "on_the_method": {"known_error": "In our tests on 19 halides to which it gave over 6 eV, HSE06 was 2 eV narrower than the measured gap on average."}}, "run_times": {"this_property": ["HSE06 single point with band energies (12 atoms, 25 k-points, bands at 4 k-points): 27 s on 16 vCPUs (Intel Xeon).", "r²SCAN single point, 2 runs (12 atoms): 6 s (32 k-points) and 20 s (108 k-points) on 4 vCPUs (Intel Xeon).", "r²SCAN single point with band energies (12 atoms, 32 k-points, bands at 50 k-points): 7 s on 16 vCPUs (Intel Xeon).", "r²SCAN single point with band energies (12 atoms, 32 k-points, bands at 3 k-points): 14 s on 4 vCPUs (Intel Xeon).", "r²SCAN+SOC single point with band energies (12 atoms, 32 k-points, with a search for the band edges over many further k-points): 15 s on 16 vCPUs (Intel Xeon).", "Together these used 16 vCPU-minutes.", "Of these, the runs added for a study of the band edges with spin–orbit coupling (methods run: r²SCAN, r²SCAN+SOC) used 8.5 vCPU-minutes.", "A calculation may also rest on runs that weren't added for it."]}}